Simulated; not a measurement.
{"defect": "F in place of O", "place": "2.4 Å from the electrode's outer plane at interface 1", "stack": "amorphous ZrO₂ between Pt(111) electrodes", "series": ["F in place of O, in a stack of amorphous ZrO₂ between Pt(111) electrodes, by its depth", "Impurities in place of O at interface 1, in a stack of amorphous ZrO₂ between Pt(111) electrodes, by the element", "F in place of O at the interface, for amorphous ZrO₂ between electrodes, by the electrode"], "model": "The clean cell has 210 atoms and an area of 101 Å², with sides of 10.0 and 10.0 Å. It repeats the electrode and the oxide with no vacuum, so it's a shorted capacitor with two interfaces, whose outer planes of metal are 19.4 Å apart. The electrode is 5 atomic planes of fcc Pt(111). It has r²SCAN's lattice. The oxide has its exact formula, with no further oxygen for the electrode. So thin a glass lies partly in layers along the electrodes. In r²SCAN this glass's bands lie about 0.5 eV higher in its middle than near its faces, which a charged defect feels, and which the given edges average out. The learned potential PET-MAD melted the oxide and cooled it over 19 ps to its bulk's density, with springs that kept the electrode whole and the layers from mixing. r²SCAN took the lowest of 2 such stacks, tried 14 local disturbances on it (none of the last round lowered it by over 0.06 eV), and relaxed its atoms and period. It is one model, and a real interface has many structures. A barrier comes from a straight line through the oxide's inner potentials, extended towards the metal, though in a glass they can bend. ", "method": "Plane-wave PAW DFT, with waves that fade out about a cutoff of 510 eV and end at 561, a shifted 2×2×1 k-mesh and 0.2 eV of Gaussian smearing, extrapolated to none. The meta-GGA r²SCAN relaxed all the atoms. The screened hybrid HSE06, the meta-GGA LAK and the GGA PBEsol are single points on its structures. Each functional's last run had a search for lower electronic states, and a free spin unless a note says otherwise. A hybrid gives the oxide the widest gap of these, and is the least suited to the metal. The learned potential PET-MAD relaxed 14 starts at this site. r²SCAN relaxed 3 of the resulting forms. Before r²SCAN's lowest form was chosen, another learned potential relaxed 64 distortions of the best so far, which gave no new form to try. The lattice is the clean stack's. Every formation energy includes r²SCAN's step to a 4×4×1 mesh, which is +0.00 eV. The oxide's band edges are its bulk's in the same functional, lined up by the potential at its inner atoms. A glass's lie in the tails of its bands. The cell is neutral, so any charge on the defect comes from the electrodes, whose Fermi level sets it. Every value is for this cell's 9.9 × 10¹³ defects per cm², with no correction to a lone defect. Inside the oxide that density favours smaller charges, lowers a positive defect's levels and raises a negative one's. No value has vibrations or temperature.", "known_errors": "Against 10 measured barriers for electrons, in stacks with stoichiometric interfaces, HSE06 was 1.34 eV off on average (42% of their size), mostly too low. That failed our check, as it did no better between like cases than predicting no change. Against 8 measured barriers for electrons, in stacks with oxidised interfaces, HSE06 was 0.80 eV off on average (25% of their size), mostly too low. That failed our check, as it did no better between like cases than predicting no change. A defect's shift of the barrier had the measured sign in 9 of 9 cases in HSE06, as a median over sites, though 7 of those medians were under 0.1 eV. No formation energy or size of a shift was checked. Where this model's barriers differ from a real gate's, a defect inside the oxide can take another charge there, and its energy differs by about its charge times that. In r²SCAN, doubling the cell's area (at one k-point) lowered the formation energies of charged defects inside the oxide by 0.07 to 0.21 eV in HfO₂ (four cases, averaging 3.5% of their mean size) and by 0.4 to 0.5 eV in SiO₂ (three, 23%). It moved two in amorphous Al₂O₃ by −0.1 and +0.7 eV, the second of which had rebuilt the small cell's glass, and two at an interface by up to 0.06 eV. A harder search, from other random starts, agreed within 0.02 eV in 22 of 23 sampled cases, and lowered one O vacancy in a glass by 1.4 eV (23%). Both used only PET-MAD. Further starts from another learned potential lowered 5 of 50 cases by over 0.1 eV, by a median of 0.4 eV (19%) and up to 4.8, and the method says whether this case had those. No search annealed, so a lower form can still be missed, above all in a glass.", "notes": ["In r²SCAN the bonding also changed over 5 Å from the defect (Zr102–O140), which is particular to this model, and the bands' shifts include that dipole.", "The barrier's shift is this form's, and not the defect's in general. In r²SCAN another form is 0.05 eV higher, and at this cell's density shifts it by −0.28 eV instead of −0.02.", "With a free spin HSE06 makes a false magnet of this electrode (0.48 μB on its average atom), so its values here have no spin.", "With a free spin LAK makes a false magnet of this electrode (0.45 μB on its average atom), so its values here have no spin."], "conventions": "A formation energy exchanges atoms with F₂ molecules and O₂ molecules. Edges and peaks count from the Fermi level, and the near atoms' places from the defect, with z rising through the oxide from interface 1 to 2. The barrier runs from the Fermi level to the oxide's conduction edge. The bands' shift fades towards a far electrode because the two are shorted. The barrier's shift follows that of the bands back to the nearer interface, and a positive one raises the electrode's effective work function. A peak is one in the density of Kohn–Sham states on the oxide's atoms near the defect, between −5 and +2.8 eV, and isn't a charge transition level. An orbital of both spins that lay wholly on those atoms would count as two states.", "the_site_in_the_clean_stack_in_r²SCAN": [{"atom": "O203", "bonds_angstrom": ["Pt 2.10", "Zr 2.11", "Zr 2.16", "Zr 2.35"], "bader_charge": -1.22}], "formation_energy_eV": {"HSE06": -1.06, "LAK": -1.19, "r²SCAN": -1.06, "PBEsol": -0.87}, "electron_barrier_of_the_clean_interface_eV": {"HSE06": 2.93, "LAK": 2.4, "r²SCAN": 2.41, "PBEsol": 2.12}, "shift_of_that_barrier_eV": {"HSE06": -0.03, "LAK": -0.03, "r²SCAN": -0.02, "PBEsol": -0.01}, "agreement_of_the_functionals": {"formation_energy": "the same sign in all, with a spread of 0.32 eV, or 31% of its mean size", "shift_of_the_barrier": "within 0.02 eV of zero in some, with a spread of 0.02 eV"}, "relaxed_structure": {"r²SCAN": {"bonds_angstrom": {"F211": {"Zr146": 2.15, "Zr122": 2.22, "Zr90": 2.51}}, "new_bonds_between_host_atoms_angstrom": {"Pt67–Zr90": 3.39, "Zr87–O185": 2.67, "Zr102–O140": 2.74, "Zr122–O136": 2.28, "Zr179–O185": 2.76}, "broken_bonds_angstrom": {"O85–Zr122": 3.07}, "largest_move_of_a_host_atom_angstrom": {"within 5 Å": 0.41, "beyond": 0.32}, "near_atoms_angstrom": {"F211": [0.0, 0.0, 0.0], "Zr146": [-1.44, 1.4, 0.77], "Zr122": [-0.48, -2.02, 0.77], "O85": [2.02, -0.34, 1.34], "O198": [-2.28, -0.66, 0.77], "Zr90": [2.11, 1.32, 0.31], "Pt62": [-0.39, -0.2, -2.54], "O194": [0.5, 2.5, 0.51], "O79": [1.29, -2.32, -0.27], "O147": [-0.96, 0.97, 2.6], "O185": [-0.07, -1.71, 2.69], "Pt66": [2.36, 0.48, -2.33], "Pt63": [0.41, 2.41, -2.48], "Pt65": [1.55, -2.17, -2.33], "Pt74": [-2.28, 1.76, -2.33], "Zr183": [3.21, -1.87, 0.46], "O142": [-1.67, -3.44, -0.24]}}}, "other_minima_without_the_electronic_search": {"r²SCAN": [{"eV_higher": 0.05, "bonded_to": "two Zr"}]}, "electrons": {"HSE06": {"oxide_edges_nearest_the_defect_in_the_clean_stack_eV": {"valence": -2.13, "conduction": 2.93}, "those_edges_as_the_layer_of_defects_shifts_them_eV": {"valence": -2.2, "conduction": 2.86}, "peaks_that_it_adds_in_that_gap": "none found", "bader_electrons_gained_by_the_electrode": 0.37, "bader_charges": {"F211": -0.81, "Zr146": 2.65, "Zr122": 2.71, "Zr90": 2.57}, "their_changes_from_the_clean_stack": {"Zr146": 0.03, "Zr122": 0.02, "Zr90": -0.05}, "shift_of_the_oxide's_bands_eV_by_distance_from_that_interface": {"4 Å": -0.09, "7 Å": -0.02, "10 Å": 0.0, "13 Å": 0.03, "16 Å": 0.01}}, "LAK": {"oxide_edges_nearest_the_defect_in_the_clean_stack_eV": {"valence": -1.69, "conduction": 2.4}, "those_edges_as_the_layer_of_defects_shifts_them_eV": {"valence": -1.75, "conduction": 2.34}, "peaks_that_it_adds_in_that_gap": "none found", "bader_electrons_gained_by_the_electrode": 0.38, "bader_charges": {"F211": -0.81, "Zr146": 2.64, "Zr122": 2.68, "Zr90": 2.54}, "their_changes_from_the_clean_stack": {"Zr146": 0.02, "Zr122": 0.02, "Zr90": -0.06}, "shift_of_the_oxide's_bands_eV_by_distance_from_that_interface": {"4 Å": -0.07, "7 Å": -0.02, "10 Å": 0.0, "13 Å": 0.02, "16 Å": 0.01}}, "r²SCAN": {"oxide_edges_nearest_the_defect_in_the_clean_stack_eV": {"valence": -1.58, "conduction": 2.42}, "those_edges_as_the_layer_of_defects_shifts_them_eV": {"valence": -1.63, "conduction": 2.36}, "peaks_that_it_adds_in_that_gap": "none found", "bader_electrons_gained_by_the_electrode": 0.37, "bader_charges": {"F211": -0.8, "Zr146": 2.61, "Zr122": 2.65, "Zr90": 2.52}, "their_changes_from_the_clean_stack": {"Zr146": 0.03, "Zr122": 0.02, "Zr90": -0.06}, "spin_on_the_near_atoms_muB": 0.0, "shift_of_the_oxide's_bands_eV_by_distance_from_that_interface": {"4 Å": -0.07, "7 Å": -0.01, "10 Å": 0.01, "13 Å": 0.03, "16 Å": 0.01}}, "PBEsol": {"oxide_edges_nearest_the_defect_in_the_clean_stack_eV": {"valence": -1.36, "conduction": 2.12}, "those_edges_as_the_layer_of_defects_shifts_them_eV": {"valence": -1.41, "conduction": 2.08}, "peaks_that_it_adds_in_that_gap": "none found", "bader_electrons_gained_by_the_electrode": 0.33, "bader_charges": {"F211": -0.77, "Zr146": 2.49, "Zr122": 2.54, "Zr90": 2.4}, "their_changes_from_the_clean_stack": {"Zr146": 0.03, "Zr122": 0.02, "Zr90": -0.05}, "spin_on_the_near_atoms_muB": 0.0, "shift_of_the_oxide's_bands_eV_by_distance_from_that_interface": {"4 Å": -0.06, "7 Å": 0.0, "10 Å": 0.01, "13 Å": 0.03, "16 Å": 0.01}}}, "run_times": ["search of the defect's forms with the learned potential PET-MAD (210 atoms): 232 s on 16 vCPUs (AMD EPYC).", "relaxation with r²SCAN, 4 runs (210 atoms): 99 to 548 s each on 16 vCPUs (AMD EPYC, Intel Xeon).", "single point with r²SCAN, 3 runs (210 atoms): 164 to 1,613 s each on 32 vCPUs (AMD EPYC, AMD EPYC 9755).", "relaxations with a learned potential, and not DFT (210 atoms): 10 s on one shared H100.", "single point with r²SCAN (210 atoms): 14 s on one H100.", "relaxation with r²SCAN (210 atoms): 17 s on one H100.", "single point with HSE06, 2 runs (210 atoms): 63 to 302 s each on one H200.", "single point with HSE06 (210 atoms): 67 s on one H100.", "single point with LAK (210 atoms): 1,994 s on 32 vCPUs (AMD EPYC).", "single point with LAK (210 atoms): 333 s on 16 vCPUs (AMD EPYC).", "single point with LAK (210 atoms): 20 s on one H100.", "single point with PBEsol (210 atoms): 248 s on 32 vCPUs (AMD EPYC).", "single point with PBEsol (210 atoms): 27 s on one H100."]}